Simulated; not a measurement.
{"formula": "ThHSI", "space_group": "R3m", "property": "one free layer's structure and bands, and the energy to peel it off the crystal", "method": {"name": "r²SCAN+rVV10", "program": "dft", "known_error": "In our tests its exfoliation energies lay within the wide scatter of measurements for three crystals and 35% under the one measurement for a fourth, the gaps of 11 monolayers were on average a fifth narrower than tunnelling spectra give on a substrate (which itself narrows them), and the ionisation energies of three dichalcogenides were within 0.15 eV of the usual values on a substrate, so that with the narrow gaps their affinities came out 0.4 to 0.6 eV too large, while wide-gap BN's ionisation energy was 1.5 eV too small."}, "notes": ["A layer's two faces differ, and the crystal's layers all point one way, so the free layer's energy includes that of the field across it, which the crystal lacks.", "Here k is in the reciprocal vectors of the layer's cell.", "The layer is polar, so its ionisation energies and affinities are for its lower face and then its upper one, by the heights in its structure.", "The layer's values leave out spin–orbit coupling, which can narrow a gap by several tenths of an eV, and move its edges, where they have Th or I states.", "The shortest contact between the crystal's layers is S–I.", "The layer was relaxed with about 14 Å of vacuum between its images, keeping its symmetry, and wasn't tested for distortions or unstable vibrations. Its cell is converged to about 0.3% by its stress, with any steps made between relaxations in fixed cells.", "The space group and the ground state are the bulk crystal's, as are the sizes of the errors in the later notes, though their warnings about the method hold for the layer too.", "The remaining notes are on the crystal's structure and ground state.", "The gap in r²SCAN+rVV10 is typically 20 to 30% too narrow, by our tests."], "caution": "Some of these results are doubtful; see the notes after them.", "values": {"exfoliation_energy_meV_per_Å2": 17.0, "exfoliation_energy_meV_per_atom": 61, "exfoliation_energy_from_a_better_stacking_meV_per_Å2": 17.5, "layer_band_gap_eV": 3.56, "layer_gap_is_direct": false, "layer_least_direct_gap_eV": 3.8, "layer_valence_top_at": "a point near k = (0.14, 0.12)", "layer_conduction_bottom_at": "K", "layer_ionisation_energy_eV": [7.51, 6.46], "layer_electron_affinity_eV": [3.95, 2.91], "layer_step_in_vacuum_level_eV": 1.04, "layer_magnetic_order": "none", "layer_thickness_between_outermost_nuclei_Å": 3.8, "layer_strain_when_freed_percent": 0.2, "layer_spacing_in_the_crystal_Å": 7.01, "shortest_contact_between_layers_Å": 3.98}, "structure": {"free_layer": {"layer_group_in_its_standard_setting": "p3m1", "cell": {"a": 4.068, "b": 4.068, "gamma": 120.0}, "columns": ["element", "x", "y", "height_Å"], "atoms": [["Th", 0.3333, 0.6667, -0.418], ["H", 0.6667, 0.3333, -0.194], ["S", 0.0, 0.0, -1.9], ["I", 0.0, 0.0, 1.9]], "relaxed_in": "r²SCAN+rVV10"}, "bulk_crystal": {"cell": {"a": 4.061, "c": 21.045}, "sites": [["Th", "3a", 0, 0, 0], ["H", "3a", 0, 0, 0.343], ["S", "3a", 0, 0, 0.5949], ["I", "3a", 0, 0, 0.7756]], "relaxed_in": "r²SCAN+rVV10", "starting_structure": "a calculated one from the Alexandria database"}}, "ground_state": {"method": "r²SCAN+rVV10", "program": "dft", "energy_above_hull_meV_per_atom": 10, "magnetic_order": "none"}, "notes_on_the_results": {"notes": ["By an estimate from runs of rigid layers, whose atoms were then relaxed, the crystal would gain 0.4 meV/Å² by sliding its layers to another stacking.", "Where the edges lie is less sure than the gap, since other valleys may come close.", "The layer's gap in HSE06 isn't given, since that is set up only for a layer with a gap of its own whose two faces' vacuum levels differ by under 0.5 eV.", "In the DFT code's r²SCAN+rVV10, with no dipole correction, the layer's gap is 3.47 eV with spin–orbit coupling and 3.56 eV without. Without the dipole correction, the field of the layer's images can move both these results, so neither can be set against the 3.56 eV that it has with that correction.", "The gap with spin–orbit coupling isn't given as a value, since its run lacks a dipole correction."]}, "run_times": {"this_property": ["r²SCAN+rVV10 single point, 7 runs (4 atoms): from 7 s (36 k-points, cell with vacuum) to 11 s (144 k-points) on 4 vCPUs (Intel Xeon), summing to 61 s.", "r²SCAN+rVV10 relaxation in a fixed cell, 4 runs (4 atoms): from 11 s (36 k-points, cell with vacuum, 5 steps) to 13 s (36 k-points, cell with vacuum, 4 steps) on 4 vCPUs (Intel Xeon), summing to 48 s.", "r²SCAN+rVV10 single point with band energies, 6 runs (4 atoms, 36 k-points, cell with vacuum): from 15 s to 21 s (both of those: bands at 71 k-points) on 4 vCPUs (Intel Xeon), summing to 1.8 min.", "r²SCAN+rVV10+SOC single point with band energies (4 atoms, 36 k-points, bands at 13 k-points, cell with vacuum): 15 s on 4 vCPUs (Intel Xeon).", "Together these used 15 vCPU-minutes."]}}